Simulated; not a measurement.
{"formula": "Ba2NbN3", "space_group": "C2/c", "property": "surface energy and band edges", "of": {"face": "(0 2 1)", "termination": "half a plane of N, with half a plane of N at 1.33 Å and Ba at 1.52 Å beneath it as cut"}, "method": {"name": "r²SCAN on a slab", "program": "dft"}, "notes": ["The cut isn't flat, but goes round some atoms.", "The slab is bare and stoichiometric. A learned potential (PET-OMat) chose its cut and starting positions, from which r²SCAN relaxed it.", "The remaining notes are on the crystal's structure and ground state.", "The gap in r²SCAN is typically 20 to 30% too narrow, by our tests."], "caution": "Some of these results are doubtful; see the notes after them.", "structure": {"cell": {"a": 6.174, "b": 11.815, "c": 13.278, "beta": 91.49}, "sites": [["Ba", "8f", 0.2426, 0.1138, 0.4237], ["Ba", "8f", 0.2464, 0.1986, 0.8569], ["Nb", "8f", 0.2386, 0.498, 0.3338], ["N", "4e", 0, 0.0063, 0.25], ["N", "4e", 0, 0.567, 0.25], ["N", "8f", 0.1852, 0.3435, 0.3707], ["N", "8f", 0.223, 0.0895, 0.0495]], "relaxed_in": "r²SCAN", "starting_structure": "a calculated one from the Materials Project", "slab": {"atoms": 48, "thickness_A": 10.8, "surface_cell": {"a": 6.17, "b": 14.78, "gamma": 100.7}}}, "values": {"surface_energy_J_per_m2": null, "ionisation_energy_eV": null, "electron_affinity_eV": null}, "ground_state": {"method": "r²SCAN", "program": "dft", "energy_above_hull_meV_per_atom": 0, "magnetic_order": "none"}, "notes_on_the_results": {"notes": ["More than 3.5 Å below the face, neighbouring atoms move 0.5 Å against each other as the slab relaxes, so it may no longer be a piece of this crystal. So its figures are unreliable, and none is given as a value.", "The cut breaks 17.8 Ba–N (2.80 to 3.32 Å) bonds per nm², besides 4.5 Ba–N (3.45 Å) contacts, for the two new faces together."], "on_the_method": {"known_error": "None applies, since it gives no value."}}, "run_times": {"this_property": ["The learned potential PET-OMat, first guess at the structure, which DFT may not use (24 atoms): 9 s on 4 vCPUs (AMD EPYC).", "The learned potential PET-OMat, screening and relaxations of candidate slabs, 3 runs (at most 128 atoms): from 62 s (1 face) to 7.5 min (16 faces) on 16 vCPUs, summing to 11 min.", "r²SCAN relaxation in a fixed cell, 5 runs (cell with vacuum): from 20 s (24 atoms, 9 k-points, 6 steps) to 44 s (72 atoms, 6 k-points, 5 steps) on 16 vCPUs (AMD EPYC), summing to 2.7 min.", "r²SCAN single point, 6 runs: from 11 s (24 atoms, 16 k-points, cell with vacuum) to 44 s (72 atoms, 8 k-points, cell with vacuum) on 16 vCPUs (AMD EPYC), summing to 2.3 min.", "r²SCAN single point, 4 runs: from 15 s (24 atoms, 32 k-points) to 23 s (48 atoms, 2 k-points, cell with vacuum) on 4 vCPUs (AMD EPYC), summing to 74 s.", "r²SCAN single point with band energies, 2 runs (cell with vacuum): 62 s (48 atoms, 16 k-points, bands at 20 k-points) and 73 s (72 atoms, 8 k-points, bands at 17 k-points) on 16 vCPUs (AMD EPYC).", "r²SCAN single point with band energies (24 atoms, 24 k-points, bands at 1 k-point): 15 s on 4 vCPUs (AMD EPYC).", "HSE06 single point with band energies (24 atoms, 24 k-points, bands at 2 k-points): 23 s on 32 vCPUs (AMD EPYC).", "HSE06 single point, 2 runs (cell with vacuum): 3.9 min (24 atoms, 4 k-points) and 8.2 min (48 atoms, 2 k-points) on 16 vCPUs (AMD EPYC).", "Together these used 8.4 vCPU-hours.", "These runs were for 3 cuts of its faces together."]}}